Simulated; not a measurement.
{"formula": "LiMgAlF6", "space_group": "P321", "property": "quasiparticle band gap", "method": {"name": "G₀W₀ from r²SCAN, without phonons or spin–orbit coupling", "program": "dft", "known_error": "In our tests on 11 crystals to which it gave over 7 eV, G₀W₀ from r²SCAN missed the measured band gap by 0.45 eV on average and by up to 0.9, and was too wide in all five oxides and too narrow in three of four fluorides."}, "notes": ["Excitons absorb light below this gap: in our calculations on halides by 0.1 eV in a network with a narrow gap, as in PbI₂, and by 0.5 to 2.3 eV where the gap is wide or the complexes are separate, as in NaCl, LiF and Cs₂TiBr₆.", "The DFT code gives the quasiparticle levels, and our own scripts extrapolate them in plane waves and k-points and interpolate them onto a denser mesh of k-points.", "Coordinates of k are in the reciprocal axes of the conventional cell."], "caution": "Some of these results are doubtful; see the notes after them.", "values": {"band_gap_eV": 13.58, "gap_type": "direct, or nearly so", "valence_top_at": "Γ", "conduction_bottom_at": "Γ", "least_direct_gap_eV": 13.58, "numerical_error_eV": 0.17, "quasiparticle_weight_at_valence_top": 0.84, "quasiparticle_weight_at_conduction_bottom": 0.9, "gap_between_the_same_states_in_r²SCAN_eV": 8.97, "gap_between_the_same_states_with_bare_exchange_eV": 20.9}, "structure": {"cell": {"a": 8.298, "c": 4.508}, "sites": [["Li", "3e", 0.298, 0, 0], ["Mg", "3f", 0.6404, 0, 0.5], ["Al", "1b", 0, 0, 0.5], ["Al", "2d", "1/3", "2/3", 0.0048], ["F", "6g", 0.0959, 0.8862, 0.2801], ["F", "6g", 0.1268, 0.5516, 0.2332], ["F", "6g", 0.2189, 0.7595, 0.7784]], "relaxed_in": "r²SCAN", "starting_structure": "a calculated one from the Materials Project"}, "ground_state": {"method": "r²SCAN", "program": "dft", "energy_above_hull_meV_per_atom": 0, "band_gap_eV": 8.96, "magnetic_order": "none"}, "notes_on_the_results": {"notes": ["Other k-points, in another valley or along a flat band, lie so near an edge in energy that whether the gap is direct is too close to tell. Taken at face value, the valence band is about as high at a point near k = (0.03, 0, 0.19) as at Γ.", "In r²SCAN the valence-band top is at a point near k = (0.03, 0, 0.19), where G₀W₀'s band is too near its own top to tell which is higher.", "On 16 k-points, with the screening and the empty bands cut off at 100 eV, G₀W₀'s gap is an unconverged 12.76 eV. Extrapolating the mesh, from 9 and 16 points, changes that by 0.00 eV. Extrapolating the basis, by runs with harder PAW files and cutoffs of up to 260 eV on a coarser mesh, and by a remainder that is fitted to higher cutoffs in small cells, changes it by +0.82 eV. The numerical error is about ±0.17 eV, mostly from the basis.", "Leaving out phonons usually makes so wide a gap wider than the real one, but G₀W₀ itself can fall short here, and the two errors then partly cancel: against measured gaps with the phonons' narrowing removed, G₀W₀ from r²SCAN was 0.3 eV too narrow in MgO and 0.9 in LiF."]}, "run_times": {"this_property": ["G₀W₀@r²SCAN quasiparticle energies with their ground state, 5 runs (27 atoms): from 32 s (2 k-points, 697 bands, 100 eV screening cutoff) to 88 s (16 k-points, 697 bands, 100 eV screening cutoff) on 4 vCPUs, summing to 4.6 min.", "G₀W₀@r²SCAN quasiparticle energies with their ground state (27 atoms, 2 k-points, 2,658 bands, 260 eV screening cutoff): 31 s on 16 vCPUs (AMD EPYC).", "r²SCAN single point with band energies (27 atoms, 36 k-points, bands at 4 k-points): 25 s on 4 vCPUs (Intel Xeon).", "Together these used 28 vCPU-minutes."]}}